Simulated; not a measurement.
{"formula": "Ni4Pd5Pt2", "space_group": "C2/m", "property": "band gap", "method": {"name": "HSE06, without phonons or spin–orbit coupling", "program": "dft", "known_error": "In our tests HSE06 closed several narrow gaps, of up to 0.3 eV, and an optical one of 0.75 eV. A zero can also be false where the real crystal has a lower symmetry."}, "notes": ["The remaining notes are on the crystal's structure and ground state.", "r²SCAN can give a metal moments that are too large, or that the real one lacks, and can choose the wrong order."], "values": {"band_gap_eV": 0.0}, "structure": {"cell": {"a": 8.529, "b": 3.813, "c": 9.486, "beta": 103.11}, "sites": [["Ni", "4i", 0.1887, 0, 0.271], ["Ni", "4i", 0.4487, 0, 0.1816], ["Pd", "2a", 0, 0, 0], ["Pd", "4i", 0.2794, 0, 0.905], ["Pd", "4i", 0.3612, 0, 0.5522], ["Pt", "4i", 0.0837, 0, 0.6466]], "relaxed_in": "r²SCAN", "starting_structure": "a calculated one from the Alexandria database"}, "ground_state": {"method": "r²SCAN", "program": "dft", "energy_above_hull_meV_per_atom": 41, "band_gap_eV": 0.0, "band_gap_with_spin_orbit_eV": 0.0, "magnetic_order": "ferromagnetic"}, "notes_on_the_results": {"notes": ["Neither spin has a gap at the Fermi level in HSE06."]}, "run_times": {"this_property": ["HSE06 single point with band energies (11 atoms, 120 k-points, bands at 10 k-points, spin-polarised): 2.2 min on 16 vCPUs (AMD EPYC).", "HSE06 single point (11 atoms, 120 k-points, spin-polarised): 67 s on 16 vCPUs (AMD EPYC).", "Together these used 53 vCPU-minutes."]}}